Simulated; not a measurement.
{"formula": "BaNiZrS3", "space_group": "Cmcm", "property": "surface energy and work function", "of": {"face": "(0 0 1)", "terminations": ["S, with Zr at 0.57 Å beneath it as cut", "BaNiS, with S at 1.85 Å beneath it as cut"]}, "method": {"name": "r²SCAN on a slab", "program": "dft", "known_error": "In our r²SCAN tests, work functions were 0.2 eV too low on average and up to 0.7 (37 faces of 16 crystals), and five elements' mean surface energies within 21% of measurement; compounds' are untested."}, "notes": ["The slab has no spin, so any moment that Ni would take up at the face is left out.", "The surface stress is rough: in our test on one face of a metal, it went from 0.8 to 1.9 N/m with the mesh and the thickness.", "The cut breaks 11.7 Ba–S (3.19 to 3.35 Å), 7.8 Ni–Zr (3.10 Å), 3.9 Ni–S (2.26 Å) and 3.9 Zr–S (2.56 Å) bonds per nm², for the two new faces together.", "The slab's two sides differ, so its energy and stress are their means, and any pair of numbers is in the order of the terminations.", "The slab is bare and stoichiometric. A learned potential (PET-OMat) chose its cut and starting positions, from which r²SCAN relaxed it, with its middle held. A reconstruction may have been missed, and no other thickness was tried."], "caution": "The crystal's structure or ground state is in some doubt; see the notes after the results.", "values": {"mean_surface_energy_J_per_m2": 0.73, "work_function_eV": [4.72, 2.76], "mean_tensile_surface_stress_averaged_over_directions_N_per_m": 0.2, "outer_atoms_move_out_from_slab_middle_A": [{"S": 0.08}, {"Ba": -0.29, "Ni": -0.39, "S": 0.17}]}, "structure": {"cell": {"a": 3.79, "b": 13.561, "c": 9.655}, "sites": [["Ba", "4c", 0, 0.2592, 0.25], ["Ni", "4c", 0, 0.5313, 0.25], ["Zr", "4a", 0, 0, 0], ["S", "4c", 0, 0.938, 0.25], ["S", "8f", 0, 0.3723, 0.5588]], "relaxed_in": "r²SCAN", "starting_structure": "a calculated one from the Alexandria database", "slab": {"atoms": 24, "thickness_A": 19.3, "surface_cell": {"a": 3.79, "b": 7.04, "gamma": 74.4}}}, "ground_state": {"method": "r²SCAN", "program": "dft", "energy_above_hull_meV_per_atom": 17, "magnetic_order": "none"}, "notes_on_the_results": {"notes": ["Another cut of this face gives 0.72 J/m².", "The remaining notes are on the crystal's structure and ground state.", "The ground state's bands, in r²SCAN, touch or overlap only slightly, and that functional can close a real gap."]}, "run_times": {"this_property": ["The learned potential PET-OMat, first guess at the structure, which DFT may not use (12 atoms): 9 s on 4 vCPUs (Intel Xeon).", "The learned potential PET-OMat, screening and relaxations of candidate slabs, 3 runs (at most 112 atoms): from 52 s (1 face) to 4.1 min (14 faces) on 16 vCPUs, summing to 5.9 min.", "r²SCAN relaxation in a fixed cell, 4 runs (cell with vacuum): from 2.0 min (48 atoms, 30 k-points, 5 steps) to 3.2 min (72 atoms, 12 k-points, 12 steps) on 16 vCPUs (Intel Xeon), summing to 10 min.", "r²SCAN single point, 8 runs: from 30 s (12 atoms, 840 k-points) to 3.3 min (72 atoms, 24 k-points, cell with vacuum) on 16 vCPUs (Intel Xeon), summing to 13 min.", "r²SCAN single point with band energies, 2 runs (cell with vacuum): 79 s (72 atoms, 24 k-points, bands at 12 k-points) and 1.8 min (48 atoms, 42 k-points, bands at 14 k-points) on 16 vCPUs.", "Together these used 8.5 vCPU-hours.", "These runs were for 4 cuts of its faces together."]}}